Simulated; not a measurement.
{"formula": "SrSc2F8", "space_group": "C2/m", "property": "point defect", "of": {"defect": "interstitial F"}, "method": {"name": "r²SCAN supercell at one k-point, searched from several starting structures in PBEsol, relaxed in VASP, given its energies by single points in our DFT code, corrected for its size, and set against HSE06's band edges", "program": "VASP 6.6.1 for the supercells' structures, with our DFT code for their energies, our DFT code for the band edges and the permittivity, and pydefect 0.10.1 for the correction", "known_error": "This sort of defect wasn't checked systematically, but donors' levels deeper than 0.1 eV were 0.4 eV from measured ones on average, and anion vacancies' 0.6 eV; formation energies were 0.5 eV off for Schottky and Frenkel pairs, nearly all in halides, and a like calculation of neutral oxygen vacancies was 0.8 eV off. All those tests but the oxygen vacancies' had VASP's energies for the supercells, and not our DFT code's. The cells weren't relaxed again in our DFT code, which would usually change the energies only slightly. A capture's relaxation and emission peak are more sensitive to that."}, "notes": ["Charges from +1 to −1 were calculated, in a supercell of 66 atoms whose images lie 9.5 Å apart. There, at one mean-value k-point, away from Γ, VASP relaxed nine defect structures with PBEsol, and then, with r²SCAN, the best at each charge that the defect held. A relaxation stops, often at its first step in the second functional, once it is predicted to gain under 4 meV more in the first or 8 meV in the second, and that gain is counted. One that runs out of steps may have up to 50 meV left. The size correction (after Kumagai and Oba) uses a static permittivity of 10.9 to 13.7 by axis.", "The remaining notes are on the crystal's structure and ground state.", "The gap of a halide in r²SCAN is typically 25 to 35% too narrow, by our tests."], "caution": "Some of these results are doubtful; see the notes after them.", "values": {"host_band_gap_eV": 8.1, "stable_charges": [1, 0, -1], "transition_levels": [{"charges": "+1/0", "above_valence_band_eV": 1.23, "below_conduction_band_eV": 6.87}, {"charges": "0/-1", "above_valence_band_eV": 2.2, "below_conduction_band_eV": 5.91}], "formation_energy_with_fermi_level_at_valence_band_top_eV": {"+1": 1.44, "0": 2.67, "-1": 4.87}, "formation_energy_with_fermi_level_in_mid_gap_eV": 0.81, "growth_for_these_energies": {"favours_the_defect": "most", "chemical_potentials_from_elements_at_0_K_eV": {"F": -1.09}, "in_equilibrium_with": ["the phases into which the crystal would decompose, in its place", "F₂ gas at 1000 K and 1 bar"]}, "opposite_growth": {"chemical_potentials_from_elements_at_0_K_eV": {"F": -5.67}, "in_equilibrium_with": ["the phases into which the crystal would decompose, in its place", "elemental Sc", "solid ScF₃ from the Materials Project"], "adds_to_formation_energy_eV": 4.58}, "unpaired_electrons": {"+1": 0, "0": 1, "-1": 0}, "capture_of_a_carrier": {"charge_before": 0, "captures": "electron", "zero_phonon_line_eV": 5.91, "relaxation_energy_eV": null, "mean_phonon_energy_meV": null, "huang_rhys_factor": null, "classical_barrier_to_nonradiative_capture_eV": null, "emission_peak_if_radiative_eV": null, "emission_width_at_300_K_eV": null}}, "structure": {"cell": {"a": 6.547, "b": 9.784, "c": 4.026, "beta": 100.07}, "sites": [["Sr", "2a", 0, 0, 0], ["Sc", "4h", 0, 0.3237, 0.5], ["F", "4g", 0, 0.2593, 0], ["F", "4i", 0.3928, 0, 0.2216], ["F", "8j", 0.1894, 0.1388, 0.5674]], "relaxed_in": "r²SCAN", "starting_structure": "a calculated one from the Alexandria database"}, "ground_state": {"method": "r²SCAN", "program": "our DFT code", "energy_above_hull_meV_per_atom": 13, "magnetic_order": "none"}, "notes_on_the_results": {"notes": ["Aligned by the mean electrostatic potential, HSE06's valence-band top lies 1.06 eV below r²SCAN's, and its conduction-band bottom 0.77 eV above r²SCAN's, whose gap is 6.28 eV with the supercell's settings. Unless it is said below, a deep level stays put while those edges move, so its depth changes by that edge's shift.", "The formation energies and levels are from single points in our DFT code with r²SCAN, at the same k-point, on the structures that VASP relaxed: the perfect cell's and the defect's at charges of +1, 0 and −1. The elements' energies are our DFT code's too, as the chemical potentials are. The structures, the spins, the orbitals that decide which states count and the relaxation that follows a capture are VASP's. So are r²SCAN's own gap and band edges above, and the energy by which the perfect crystal traps a carrier, which therefore compares only roughly with the energies here.", "At a charge of −1, it has 2 Sc at 2.04 to 2.20 Å, 4 F at 2.24 to 2.32 Å and 1 Sr at 2.32 Å, and one F atom has moved 1.0 Å away from it. At a charge of 0, with one unpaired electron and 75% of the atoms' spin on two F, it has 2 F at 1.96 to 2.12 Å and 1 Sc at 2.11 Å, and one F atom has moved 0.8 Å away from it. At a charge of +1, it has 2 F at 1.71 to 1.97 Å.", "These energies put the crystal 13 meV per atom above its competing phases of other formulas, which is within the functional's error, so it is taken as level with them, which narrows the chemical potentials' range or fixes them. From its element at 0 K, whatever else that would form, it costs 1.09 eV less.", "At a charge of 0 the defect can capture an electron from the conduction-band bottom, which frees 5.91 eV. The energy that the atoms then give to phonons is too sensitive to the small forces that were left on the initial structure, so it isn't given, and nor is what follows from it. Any error in HSE06's gap passes into these energies. The electron is taken from its band's edge, though by this method it first traps itself in this crystal, by 1.24 eV, which would lower the zero-phonon line by as much.", "F₂ is taken as no richer than at 1000 K and 1 bar, and all else is at 0 K. With the Fermi level less than 3.24 eV below the conduction-band bottom its energy is below zero, so it would form until it had pushed the Fermi level back.", "By this method, the last hole at a charge of +1 is bound hardly more deeply, if at all, than one that traps itself in the perfect crystal, which gains 1.87 eV with its self-interaction avoided. So it may belong or pass to the host, and that charge may not be stable. Each charge's spin was chosen at a k-point that splits degenerate levels, and in PBEsol unless another came close there, so a higher one may be the true one. Only its likeliest places were calculated, so a lower one may have been missed. Only the nearest neighbours are listed, so longer bonds may be left out. HSE06 often makes so wide a gap too narrow, by a few tenths of an eV or, in the widest, by over 2 eV, so levels may lie further from one edge or both than is given, and one just inside the true gap may be missed. The edges' error also passes into the formation energies of charged states, and of those with a shallow or localised carrier."]}, "run_times": {"this_property": ["Our DFT code, r²SCAN single point (11 atoms, 80 k-points): 13 s on 4 vCPUs (Intel Xeon).", "Our DFT code, HSE06 single point with band energies (11 atoms, 45 k-points, bands at 3 k-points): 24 s on 16 vCPUs (AMD EPYC).", "Our DFT code, r²SCAN single point with band energies (11 atoms, 175 k-points, bands at 4 k-points): 20 s on 4 vCPUs (Intel Xeon).", "Our DFT code, r²SCAN DFPT Γ-point phonons, permittivity and Born charges with their ground state (11 atoms, 80 k-points, further k-points of its own for the field's response): 18 s on 16 vCPUs (AMD EPYC).", "pydefect, finite-size charge corrections, 11 runs: 2 to 3 s each on 4 vCPUs, summing to 27 s.", "Our DFT code, r²SCAN single point, 4 runs (1 k-point): from 17 s (67 atoms, charged cell) to 29 s (66 atoms) on 4 vCPUs (Intel Xeon), summing to 92 s.", "Its runs, timed or not, include those on the perfect crystal, and any on an element, but not those behind its hull of competing phases."]}}